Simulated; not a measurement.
{"material": "amorphous Al₈₈Ti₁₂ oxide", "family": "amorphous high-κ oxides", "design": {"base": "Al", "second": "Ti", "second_percent": 12, "third": null, "third_percent": 0, "fourth": null, "fourth_percent": 0, "nitrogen": 0}, "nominal_atomic_percent": {"Al": 34.38, "O": 60.94, "Ti": 4.69}, "method": "One cell of this glass, which learned potentials quenched from the melt and DFT then relaxed. One cell's values scatter about the glass's. Springs kept the hot anions from pairing. So fast a quench leaves more disorder than a real glass has, and the composition may really crystallise or unmix. VASP then calculated the cells in r²SCAN+rVV10 at one k-point, without spin. A cell counts as relaxed if no force is over 0.15 eV/Å. A learned potential proposes how the ions follow a strain or a field, and directions in which it slides are pinned. That can leave one cell's modulus a fifth too high. The moduli are Voigt's averages, an upper bound. Neighbours are counted within 1.32 times the cation's usual distance to its three nearest anions, and their means are over the cations. The mean bond length averages each kind of bond's median. The formation energy is from the elements' crystals and molecules, whose runs had their own cutoff and k-meshes, with no correction. The electrons' responses are plain r²SCAN's. The spectrum is of independent electrons on a finer mesh, with the empty bands raised by HSE06's shift. Tauc's line is fitted where α is 30,000 to 200,000 per cm, and no gap is given where it ends well below the cells' lowest transitions. The index is at 633 nm, from ε∞ in a finite field, with that spectrum's dispersion.", "check_against_measurements": {"summary": "Against measurements on dense films and bulk glasses of oxides and oxynitrides, this method's mean error, and its root-mean-square error in a change, were: density 1% low and 5% (45 cases); Young's modulus 18% low and 21% (29 cases); index 1% high and 3% (34 cases); dielectric constant κ 3% low and 37% (76 cases); Tauc gap 13% low and 23% (31 cases, and 1 with no value). Over amorphous materials of all sorts, they were 1% high and 2% for 50 bond lengths, and 1% high and 13% for 53 coordination numbers. No formation energy or thermal conductivity was compared.", "properties": {"density": {"bar": "met", "least_change_taken_as_resolved": "12%"}, "Young's modulus": {"bar": "missed, with an error in a change of 21% (23% among films), against a bar of 11% and 64% for predicting no change", "least_change_taken_as_resolved": "26%"}, "refractive index": {"bar": "missed, with an error in a change of 4.1% among films, against a bar of 3.5% and 19% for predicting no change", "least_change_taken_as_resolved": "7%"}, "dielectric constant κ": {"bar": "missed, with an error in a change of 37% (45% among films), against a bar of 15% and 90% for predicting no change", "least_change_taken_as_resolved": "57%"}, "Tauc gap": {"bar": "missed, with an error in a change of 23%, against a bar of 9% and 39% for predicting no change", "least_change_taken_as_resolved": "26%"}, "mean bond length": {"bar": "missed, with an error in a change of 2.7% among films, against a bar of 2% and 22% for predicting no change", "least_change_taken_as_resolved": "4%"}, "mean coordination number": {"bar": "missed, with an error in a change of 13% (15% among films), against a bar of 10% and 69% for predicting no change", "least_change_taken_as_resolved": "17%"}}}, "atoms_in_the_cell": {"Al": 34, "O": 59, "Ti": 4}, "density_g_per_cm3": 3.31, "youngs_modulus_gpa": 172.794, "mean_coordination": 4.684, "mean_bond_length_angstrom": 1.829, "formation_energy_ev_per_atom": -3.25, "static_dielectric_constant": 10.243, "refractive_index": 1.767, "tauc_gap_ev": 4.629, "bulk_modulus_gpa": 138.808, "shear_modulus_gpa": 66.843, "electronic_dielectric_constant": 3.054, "hse06_gap_between_levels_at_gamma_ev": 4.513, "failures": [], "structure_from_the_learned_potential": {"cubic_cell_side_angstrom": 10.094, "positions_angstrom": {"Al": [[3.959, 3.149, 0.257], [1.337, 5.253, 0.468], [6.862, 9.422, 4.424], [1.963, 7.697, 2.649], [8.912, 3.757, 9.797], [3.029, 1.999, 6.72], [7.53, 7.306, 6.06], [6.422, 2.473, 0.735], [6.226, 2.298, 3.951], [2.318, 0.203, 1.195], [0.078, 8.375, 7.89], [0.394, 3.898, 7.14], [3.631, 7.406, 0.049], [5.336, 9.821, 6.986], [2.145, 5.912, 7.912], [4.553, 4.244, 7.503], [9.784, 8.43, 4.792], [1.681, 2.715, 9.235], [7.615, 5.297, 7.885], [6.501, 8.003, 9.17], [7.417, 7.852, 2.264], [3.179, 0.699, 3.972], [8.731, 4.336, 4.887], [9.018, 1.149, 9.049], [1.563, 2.944, 2.522], [6.348, 5.432, 3.7], [2.657, 9.025, 7.434], [4.196, 0.255, 9.46], [4.448, 8.731, 2.431], [3.779, 4.204, 4.507], [6.195, 5.606, 0.629], [1.544, 5.694, 4.698], [4.369, 6.867, 5.875], [9.549, 5.545, 2.491]], "O": [[5.702, 9.483, 8.709], [2.381, 1.372, 2.524], [7.096, 7.025, 7.831], [2.225, 1.27, 5.325], [5.002, 1.724, 0.091], [9.194, 8.084, 6.434], [3.586, 7.319, 1.83], [6.27, 4.094, 7.643], [3.942, 3.379, 6.078], [3.536, 3.391, 8.661], [9.831, 3.036, 5.672], [7.954, 4.861, 3.332], [1.246, 8.9, 1.439], [5.394, 4.036, 0.803], [3.206, 8.787, 9.126], [5.295, 6.859, 9.835], [2.294, 3.591, 0.907], [8.861, 3.949, 7.963], [9.936, 0.131, 4.569], [1.282, 6.128, 2.037], [1.037, 9.856, 7.131], [6.541, 8.933, 6.035], [7.263, 3.197, 5.228], [8.83, 1.287, 7.281], [2.503, 1.213, 9.853], [6.08, 1.386, 6.88], [8.218, 5.576, 6.13], [9.427, 9.567, 9.164], [7.075, 2.218, 2.317], [7.712, 2.273, 9.673], [1.106, 4.508, 8.8], [9.996, 2.464, 2.749], [9.807, 4.576, 1.001], [6.083, 8.903, 2.936], [0.018, 5.153, 4.116], [1.45, 2.414, 7.442], [9.052, 7.18, 2.025], [7.499, 8.215, 0.483], [8.849, 9.955, 1.825], [3.14, 9.081, 3.545], [7.588, 5.102, 9.766], [1.103, 7.508, 4.263], [4.819, 1.233, 4.177], [1.395, 5.159, 6.409], [10.014, 7.227, 9.384], [3.367, 5.965, 4.703], [5.309, 3.985, 3.713], [2.606, 6.119, 9.662], [4.041, 9.76, 1.109], [5.959, 6.492, 5.127], [2.264, 3.919, 3.772], [3.934, 5.87, 7.318], [6.312, 6.396, 2.21], [3.738, 0.601, 7.558], [4.049, 8.531, 6.387], [7.471, 0.915, 4.311], [1.645, 7.539, 7.445], [8.094, 8.094, 4.165], [0.035, 2.311, 9.745]], "Ti": [[0.32, 1.159, 6.027], [9.557, 8.353, 0.593], [8.755, 1.191, 2.925], [7.345, 2.537, 6.94]]}}, "structure_relaxed_by_dft": {"cubic_cell_side_angstrom": 10.098, "positions_angstrom": {"Al": [[3.949, 3.112, 0.259], [1.352, 5.252, 0.473], [6.879, 9.405, 4.428], [1.963, 7.707, 2.646], [8.925, 3.759, 9.804], [3.029, 1.997, 6.721], [7.541, 7.3, 6.07], [6.43, 2.474, 0.731], [6.222, 2.3, 3.953], [2.318, 0.206, 1.188], [0.078, 8.385, 7.899], [0.395, 3.908, 7.144], [3.636, 7.409, 0.048], [5.34, 9.816, 6.983], [2.144, 5.919, 7.915], [4.556, 4.242, 7.514], [9.792, 8.439, 4.802], [1.686, 2.726, 9.233], [7.62, 5.288, 7.89], [6.513, 8.002, 9.175], [7.411, 7.835, 2.265], [3.16, 0.717, 3.968], [8.742, 4.342, 4.885], [9.024, 1.148, 9.061], [1.552, 2.951, 2.519], [6.352, 5.435, 3.702], [2.659, 9.031, 7.445], [4.212, 0.25, 9.463], [4.445, 8.753, 2.443], [3.779, 4.197, 4.51], [6.181, 5.589, 0.627], [1.548, 5.702, 4.701], [4.373, 6.867, 5.874], [9.566, 5.551, 2.494]], "O": [[5.706, 9.476, 8.707], [2.352, 1.372, 2.519], [7.109, 7.017, 7.842], [2.21, 1.274, 5.329], [5.031, 1.716, 0.055], [9.2, 8.089, 6.44], [3.588, 7.343, 1.826], [6.278, 4.086, 7.631], [3.936, 3.382, 6.089], [3.531, 3.392, 8.67], [9.833, 3.038, 5.677], [7.962, 4.873, 3.335], [1.248, 8.904, 1.428], [5.38, 4.021, 0.801], [3.205, 8.801, 9.141], [5.301, 6.86, 9.84], [2.289, 3.597, 0.909], [8.872, 3.947, 7.972], [9.926, 0.134, 4.587], [1.288, 6.136, 2.037], [1.041, 9.87, 7.148], [6.554, 8.925, 6.043], [7.278, 3.188, 5.216], [8.84, 1.295, 7.293], [2.531, 1.241, 9.865], [6.095, 1.37, 6.857], [8.226, 5.571, 6.137], [9.425, 9.568, 9.165], [7.072, 2.226, 2.32], [7.729, 2.271, 9.687], [1.11, 4.513, 8.803], [9.986, 2.481, 2.759], [9.819, 4.583, 1.0], [6.085, 8.89, 2.946], [0.028, 5.151, 4.114], [1.448, 2.419, 7.441], [9.051, 7.179, 2.023], [7.501, 8.23, 0.49], [8.87, 9.97, 1.829], [3.121, 9.101, 3.544], [7.583, 5.092, 9.773], [1.1, 7.514, 4.261], [4.792, 1.269, 4.166], [1.391, 5.172, 6.413], [10.003, 7.234, 9.384], [3.366, 5.965, 4.708], [5.318, 3.991, 3.73], [2.6, 6.133, 9.664], [4.048, 9.788, 1.119], [5.969, 6.493, 5.133], [2.266, 3.908, 3.774], [3.938, 5.871, 7.321], [6.31, 6.387, 2.204], [3.743, 0.6, 7.556], [4.051, 8.529, 6.395], [7.458, 0.905, 4.306], [1.644, 7.55, 7.46], [8.108, 8.086, 4.166], [0.045, 2.311, 9.74]], "Ti": [[0.32, 1.171, 6.039], [9.554, 8.354, 0.596], [8.752, 1.202, 2.931], [7.354, 2.534, 6.927]]}}, "run_times": ["melt and quench on the learned potential PET-MAD-S 1.6, 4 runs (100 atoms): 3,130 to 3,321 s each on 4 vCPUs (Intel Xeon).", "r²SCAN+rVV10 relaxation in VASP, 6 runs (97 to 100 atoms): 308 to 1,126 s each on 16 vCPUs (AMD EPYC).", "r²SCAN response to a field in VASP, 4 runs (97 to 100 atoms): 614 to 1,057 s each on 16 vCPUs (AMD EPYC, Intel Xeon).", "r²SCAN+rVV10 force constants in VASP, 4 runs (97 to 100 atoms): 489 to 650 s each on 16 vCPUs (AMD EPYC, Intel Xeon).", "r²SCAN+rVV10 elastic constants in VASP, 6 runs (97 to 100 atoms): 659 to 1,119 s each on 16 vCPUs (AMD EPYC, Intel Xeon).", "HSE06 levels in VASP, 4 runs (97 to 100 atoms): 71 to 108 s each on 16 vCPUs (AMD EPYC, Intel Xeon).", "r²SCAN optical spectrum in VASP, 4 runs (97 to 100 atoms): 251 to 524 s each on 16 vCPUs (AMD EPYC, Intel Xeon).", "melt and quench on the learned potential PET-MAD-S 1.6 (with VASP's single points, to correct its pressure), 2 runs (97 atoms): 5,460 to 5,465 s each on 4 vCPUs (AMD EPYC)."]}